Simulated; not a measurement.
{"formula": "AgBiOF2", "space_group": "Cmcm", "property": "lattice thermal conductivity", "of": {"temperature_K": 600}, "method": {"name": "the phonons' Boltzmann equation with three-phonon, four-phonon and isotope scattering, and wave-like tunnelling between branches, on forces from r²SCAN", "program": "The DFT code, phono3py 4.13 and FourPhonon 1.3, with our own scripts for the force constants", "known_error": "In our tests near 300 K, some in PBEsol, crystals that were too anharmonic for this method or had imaginary modes came out at 0.3 to 4 times the measured value."}, "notes": ["The crystal is taken as perfectly ordered, and any mixing of its elements on one kind of site, as in a solid solution, would usually lower the conductivity, and greatly if their masses differ widely.", "Wavevectors q are in the reciprocal axes of the conventional cell.", "The vibrations are calculated without spin–orbit coupling, which can shift them with such heavy atoms.", "The remaining notes are on the crystal's structure and ground state.", "r²SCAN puts Cu's and Ag's filled d levels too high, so such a compound's gap is typically 1 to 2 eV too narrow, and can close.", "With spin–orbit coupling a gap in r²SCAN is usually too narrow, so it needn't be nearer the real one than the gap without."], "caution": "Some of these results are doubtful; see the notes after them.", "values": {"conductivity_W_per_m_K": null}, "structure": {"cell": {"a": 3.524, "b": 12.057, "c": 7.267}, "sites": [["Ag", "4a", 0, 0, 0], ["Bi", "4c", 0, 0.2792, 0.25], ["O", "4c", 0, 0.8924, 0.25], ["F", "8f", 0, 0.3336, 0.5532]], "relaxed_in": "r²SCAN", "starting_structure": "a calculated one from the Open Quantum Materials Database"}, "ground_state": {"method": "r²SCAN", "program": "dft", "energy_above_hull_meV_per_atom": 28, "magnetic_order": "none"}, "notes_on_the_results": {"notes": ["The conductivity isn't settled, since at 600 K the calculated widths of its phonons are on average 15.2% of their frequencies, counting none as over 100%, and we trust this perturbation theory only up to 8%. Without four-phonon scattering, whose calculated rates are unsure once they are so high, the mean width would be 9.8%. The fitted force constants give no imaginary phonon.", "The solution itself came to 1.09 W/(m K), as a mean over directions. That and the figures below may be far off, and count as no values. In our tests, crystals that were too anharmonic mostly came out at 0.4 to 0.9 times their measured conductivities, but CuI at 4 times. The force constants were fitted to the forces in 128 randomly displaced supercells, with Born charges found by perturbation theory with r²SCAN.", "By direction, the solution came to 1.32 W/(m K) along a, 0.70 along b and 1.25 along c.", "The heat capacity is 2.61 MJ/(m³ K). In displacements as large as classical thermal motion's, the cubic forces are 29% of the harmonic ones. The strongest bonds set that figure, which says little of a loosely held atom. Over all the modes, most of which carry little heat, the phonons' widths are on average 15.2% of their frequencies, and would be 9.8% without four-phonon scattering. Four-phonon collisions make 29% of the scattering of those that carry the heat.", "Half of the heat is carried by phonons below 44 cm⁻¹, and nine tenths below 249, in a spectrum that reaches 506. Half is carried by free paths of over 2.2 nm, in modes that hold 3.1% of the heat capacity. Half is carried by phonons that are faster than 1.7 km/s, and half by those that live longer than 1.5 ps. These medians follow whichever modes still carry the heat, so more scattering can raise them.", "By frequency, in steps of 50 cm⁻¹ from zero, the shares of the heat are 54, 23, 7, 4, 2, 2, 2 and 3%, with 3% above 400. By branch, counted from the lowest at each wavevector, the first 6 carry 18, 22, 13, 3, 3 and 3%, and the other 24 together 37%.", "These are the 8 modes with the largest shares of the heat on this mesh of 910 wavevectors, each with its number of equivalent wavevectors, its frequency, speed and lifetime, and their joint share: branch 3 at q = (0, 0, 1/7), ×2, 27 cm⁻¹, 3.8 km/s, 9.6 ps, 2.2%; branch 2 at q = (0, 0, 1/7), ×2, 13 cm⁻¹, 2.1 km/s, 31 ps, 2.1%; branch 2 at q = (1/13, 1/5, 1/7), ×8, 23 cm⁻¹, 1.9 km/s, 10 ps, 1.9%; branch 2 at q = (1/13, 0, 1/7), ×4, 21 cm⁻¹, 1.9 km/s, 18 ps, 1.9%; branch 2 at q = (0, 1/5, 0), ×2, 11 cm⁻¹, 1.9 km/s, 37 ps, 1.8%; branch 3 at q = (0, 1/5, 0), ×2, 17 cm⁻¹, 3.1 km/s, 14 ps, 1.7%; branch 3 at q = (0, 1/5, 1/7), ×4, 33 cm⁻¹, 3.6 km/s, 4.7 ps, 1.6%; branch 3 at q = (1/13, 0, 0), ×2, 28 cm⁻¹, 3.6 km/s, 5.2 ps, 1.2%. The modes nearest Γ also stand for the longer waves that the mesh misses, so their shares, and those of the lowest frequencies, depend on the mesh. The four-phonon rates are sampled at random, so the lifetime and share of a mode that is scattered mostly that way can be far off.", "It would be 28% higher without four-phonon scattering, the same with one isotope of each element, and the same by relaxation times, which treat every collision as resisting the flow. Tunnelling between modes gives 37% of it, or 0.40 W/(m K), which is left out of the shares of the heat above. Our own correction for the longest sound waves, which phono3py's mesh samples poorly, gives 6% of the conductivity. In grains of 100 nm, whose walls scatter every phonon, it is 1.03 W/(m K), or 94% as much. That includes 0.41 W/(m K) of tunnelling, which was calculated again with the walls' scattering added to the modes' widths. Of the heat in those grains, tunnelling aside, half is carried below 50 cm⁻¹ and nine tenths below 260, and the lowest three branches carry 50%. With tunnelling, the conductivity within such a grain is 1.27 W/(m K) along a, 0.64 along b and 1.17 along c. Tunnelling isn't calculated again for the mean values without four-phonon scattering and with one isotope of each element, but is held at 0.40 W/(m K).", "By the fitted force constants, the lowest optical mode at Γ is 47 cm⁻¹, moving the atoms mostly along a, with 98% of its kinetic energy on Bi; and the lowest mode of the waves that double the cell, at q = (1/2, 1/2, 0), is 29 cm⁻¹, with 62% of its kinetic energy on Ag and 27% on Bi. Under 40 cm⁻¹ the fit can be off by tens of cm⁻¹, and can hide a weak instability. A mode can be low because its atoms are heavy, so these shares needn't show which atom is held most loosely.", "At 600 K its phonons are strongly damped. Heat then also shifts their frequencies, which is left out, and can change the value by a third or more.", "A separate calculation of its harmonic spectrum, by frozen waves, found no imaginary mode at its own wavevectors."]}, "run_times": {"this_property": ["Drawing of randomly displaced supercells: 2 s on 4 vCPUs (AMD EPYC).", "r²SCAN single point, 90 runs: from 8 s (50 atoms, 2×2×2 k-mesh) to 29 s (50 atoms, 32 k-points) on 16 vCPUs (AMD EPYC), summing to 18 min.", "r²SCAN single point, 42 runs: from 15 s (30 atoms, 2×2×2 k-mesh) to 31 s (30 atoms, 20 k-points) on 4 vCPUs (AMD EPYC), summing to 16 min.", "r²SCAN DFPT permittivity and Born charges with their ground state (10 atoms, 120 k-points, further k-points of its own for the field's response): 24 s on 16 vCPUs (AMD EPYC).", "phono3py and FourPhonon, phonon Boltzmann transport with three-phonon scattering and randomly sampled four-phonon processes, after a fit of force constants to given forces (10 atoms, 910 three-phonon q-points): 3.0 min on 16 vCPUs (AMD EPYC).", "Together these used 6.8 vCPU-hours."]}}